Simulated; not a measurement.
{"title": "NH₃ forming from NH₂ and a neighbouring NH, on bare AlN(10-10) (after 3 HCl)", "sort": "an anion's removal by a neighbour's proton", "process": "chemical etching, by neutral molecules or atoms in a vacuum, with no ions, light or solvent", "equation": "*NH₂ + *NH → *N + NH₃(g)", "notation": "A star marks an atom that is bound to the rest of the solid, a dot a dangling bond, and (g) one molecule or atom in the gas.", "surface": "bare AlN(10-10). The surface had already been through *Al + *N + HCl(g) → *Al–Cl + *N–H. Then came *Al + *NH + HCl(g) → *Al–Cl + *NH–H. Then came *Al + *N + HCl(g) → *Al–Cl + *N–H. Each earlier step gave the lowest such product that a search found, whatever its barrier. Their halogens were then tried in other places nearby, which gave no form over 0.1 eV lower.", "series": [{"series": "An anion takes a neighbour's proton and leaves (the earlier steps: 3 × HCl)", "what_changes": "the surface and its site", "here": "bare AlN(10-10); NH₂"}], "method": {"slab": "The slab was cut from the bulk crystal, with 4 bilayers and a bare, relaxed back. The lowest 2 are held. For this record DFT relaxed all but the 48 held atoms of the slab's 102 (Al₄₈N₄₈H₃Cl₃), in a periodic cell of 10.56 by 9.95 Å at 118° (0.93 nm²) that is 25 Å high.", "dft": "Plane-wave PAW DFT, with a cutoff of 510 eV (around which the plane waves fade out), the Γ point alone, Gaussian smearing of 0.01 eV and a dipole correction. Each gas is one molecule in a box, at the same cutoff. Structures were converged on r²SCAN+rVV10's own forces, to 0.03 eV/Å unless a doubt says otherwise, by our optimiser, in which a learned potential only chooses the next point. Each energy is then a single point with a search for lower electronic states, magnetic ones included. The values in HSE06-D3(BJ), rev-vdW-DF2, RPBE and ωB97M-V are such single points on r²SCAN+rVV10's structures, and not those methods' own minima or saddles. RPBE has no dispersion term, so can put a state that dispersion binds, as it does a large adsorbed molecule, far too high.", "search": "Paths were searched with the potential PET-MAD (PET-MAD-S 1.6, learned from r²SCAN without spin), with D3(BJ) added. From 1 choice of reacting atoms it relaxed 96 poses with the bonds half made, tried to climb from 2 of them to saddles, and drove the bonds from 10 other starts, and found 12 paths, repeats included. 3 of the lowest paths were then tried in DFT. The record gives the lowest, preferring those without side reactions. Each saddle has a negative curvature in DFT, and was followed down on both sides. A lower path, or another reaction altogether, may exist. Beside those counts, a second search from 22 new starts, with another learned potential, offered DFT one further path. The lowest product was also sought by a second search, from new starts.", "zero_point_terms": "They are harmonic, from the vibrations of 14 atoms at and around the reacting bonds, with all the others held."}, "known_errors": ["This sort of step hasn't been checked against measurements. Where 17 saddles from the same search were set against experiments, mostly for small molecules on silicon and metals, r²SCAN+rVV10's energy from the gas was off by 0.38 eV on average (70% of their mean size), and too low in 16.", "In a random 44 steps with a whole barrier, a harder search from another seed moved that by a mean 0.04 eV (3%), and lowered no highest saddle by over 0.05 eV, but in two it found only a barrier 0.3 or 0.5 eV (5 or 48%) higher. Of eight with a partial or stray path, it lowered one by 1.05 eV (75% of those barriers' mean). Of 11 with no barrier, it gave a saddle in one. ", "Energies are electronic ones, extrapolated to no smearing, with no zero-point, thermal or entropy terms and no spin–orbit coupling. They hold for this slab and coverage, and the slab's size wasn't varied for this case.", "A surface that earlier steps prepared may not be in its lowest form. "], "reacting_bonds": {"mechanism_searched": "A proton moves from NH to NH₂, which leaves as NH₃.", "site_and_mechanism": "directly", "bonds_to_form": ["N91–H102"], "bonds_to_break": ["N96–H102"], "bonds_free_to_break_or_stay": ["N91–Al74", "N91–Al76"]}, "outcome": "One saddle was found on the path. The step's largest rise is from the surface before the step to the products apart.", "values": [{"quantity": "barrier", "definition": "The energy of the saddle less that of the surface before the step.", "eV": {"r²SCAN+rVV10": 3.17, "HSE06-D3(BJ)": 3.27, "rev-vdW-DF2": 2.96, "RPBE": 2.93, "ωB97M-V": 3.34}, "agreement": "The slab's 4 methods with dispersion span 0.38 eV, or 12% of r²SCAN+rVV10's value.", "zero_point_term_to_add_eV": {"r²SCAN+rVV10": -0.17}}, {"quantity": "reverse barrier", "definition": "The energy of the saddle less that of the path's end.", "eV": {"r²SCAN+rVV10": 0.33, "HSE06-D3(BJ)": 0.38, "rev-vdW-DF2": 0.29, "RPBE": 0.33, "ωB97M-V": 0.5}, "agreement": "The slab's 4 methods with dispersion span 0.21 eV, or 64% of r²SCAN+rVV10's value.", "zero_point_term_to_add_eV": {"r²SCAN+rVV10": -0.13}}, {"quantity": "largest rise", "definition": "Each method's own largest rise from one state to a later one, between the reactants and the products, among the states that it calculated. In r²SCAN+rVV10 it's from the surface before the step to the products apart. In r²SCAN+rVV10 its surface after the step lies 0.93 eV above the lowest product found, so a better way to the gas may need up to that much less.", "eV": {"r²SCAN+rVV10": 4.49, "HSE06-D3(BJ)": 4.61, "rev-vdW-DF2": 4.11, "RPBE": 3.34, "ωB97M-V": 4.48}, "agreement": "The slab's 4 methods with dispersion span 0.50 eV, or 11% of r²SCAN+rVV10's value.", "zero_point_term_to_add_eV": {"r²SCAN+rVV10": -0.15}}, {"quantity": "reaction energy", "definition": "The energy of the products apart less that of the surface before the step. It's negative where the step releases energy. The surface after was relaxed from this path's end, and may not be in its lowest form.", "eV": {"r²SCAN+rVV10": 4.49, "HSE06-D3(BJ)": 4.61, "rev-vdW-DF2": 4.11, "RPBE": 3.34, "ωB97M-V": 4.48}, "agreement": "The slab's 4 methods with dispersion agree on the sign, and span 0.50 eV, or 11% of r²SCAN+rVV10's value. RPBE, without dispersion, has the same sign as r²SCAN+rVV10.", "zero_point_term_to_add_eV": {"r²SCAN+rVV10": -0.15}}, {"quantity": "reaction energy to the lowest product found", "definition": "The same equation's energy, to the lowest product of a separate search over sites and conformers, which a learned potential proposed and DFT relaxed. No path to that product was calculated. This case's series take this value. Its route or site: directly. In it Al74 is bonded to N96, N80, N67 and Cl97; Al76 is bonded to N93, N82, N69 and Cl97; N96 is bonded to Al90, Al74 and Al77. The lowest product also has Al74–Cl97, Al76–Cl97 and Al85–Cl101 formed, and Al85–Cl97 and Al90–Cl101 parted, which its energy includes.", "eV": {"r²SCAN+rVV10": 3.56, "HSE06-D3(BJ)": 3.57, "rev-vdW-DF2": 3.32, "RPBE": 2.89, "ωB97M-V": 3.5}, "agreement": "The slab's 4 methods with dispersion agree on the sign, and span 0.25 eV, or 7% of r²SCAN+rVV10's value. RPBE, without dispersion, has the same sign as r²SCAN+rVV10."}, {"quantity": "reaction energy before anything leaves", "definition": "The energy of the path's end less that of the surface before the step.", "eV": {"r²SCAN+rVV10": 2.84, "HSE06-D3(BJ)": 2.9, "rev-vdW-DF2": 2.67, "RPBE": 2.6, "ωB97M-V": 2.84}, "agreement": "The slab's 4 methods with dispersion agree on the sign, and span 0.23 eV, or 8% of r²SCAN+rVV10's value. RPBE, without dispersion, has the same sign as r²SCAN+rVV10.", "zero_point_term_to_add_eV": {"r²SCAN+rVV10": -0.04}}, {"quantity": "desorption energy of what leaves", "definition": "The energy of the products apart less that of the path's end. It includes the surface's relaxation afterwards, and no barrier to it was searched for. In r²SCAN+rVV10 its surface after the step lies 0.93 eV above the lowest product found, so a better way to the gas may need up to that much less.", "eV": {"r²SCAN+rVV10": 1.65, "HSE06-D3(BJ)": 1.72, "rev-vdW-DF2": 1.44, "RPBE": 0.74, "ωB97M-V": 1.64}, "agreement": "The slab's 4 methods with dispersion agree on the sign, and span 0.28 eV, or 17% of r²SCAN+rVV10's value. RPBE, without dispersion, has the same sign as r²SCAN+rVV10.", "zero_point_term_to_add_eV": {"r²SCAN+rVV10": -0.11}}], "rate_constants": {"about": "log₁₀ of rates in s⁻¹ over one saddle at one site, by harmonic transition-state theory. Each takes its method's energies, and r²SCAN+rVV10's quantum vibrations of the atoms that the zero-point terms cover, with those under 50 cm⁻¹ raised to that. The spread is that of the methods with dispersion. It isn't the whole error, since tunnelling, other paths, anharmonic motion and the other atoms' entropy are left out. None is given where a barrier is too low for the theory, or from a molecule that the method binds by under 3kT. They haven't been checked against measurements, and aren't rates of growth or etching.", "tables": [{"of": "From the surface before the step over the saddle. The products lie above this saddle, so the whole step can be far slower.", "rates": [{"celsius": 25, "log10_per_second": {"r²SCAN+rVV10": -37.7, "HSE06-D3(BJ)": -39.5, "rev-vdW-DF2": -34.2, "RPBE": -33.7, "ωB97M-V": -40.6}, "spread_in_decades": 6.4}, {"celsius": 250, "log10_per_second": {"r²SCAN+rVV10": -15.6, "HSE06-D3(BJ)": -16.6, "rev-vdW-DF2": -13.6, "RPBE": -13.4, "ωB97M-V": -17.3}, "spread_in_decades": 3.7}, {"celsius": 600, "log10_per_second": {"r²SCAN+rVV10": -3.8, "HSE06-D3(BJ)": -4.4, "rev-vdW-DF2": -2.6, "RPBE": -2.5, "ωB97M-V": -4.8}, "spread_in_decades": 2.2}]}, {"of": "Backwards from the path's end over the saddle.", "rates": [{"celsius": 25, "log10_per_second": {"r²SCAN+rVV10": 9.0, "HSE06-D3(BJ)": 8.1, "rev-vdW-DF2": 9.7, "RPBE": 9.0, "ωB97M-V": 6.1}, "spread_in_decades": 3.6}, {"celsius": 250, "log10_per_second": {"r²SCAN+rVV10": 10.5, "HSE06-D3(BJ)": 10.0, "rev-vdW-DF2": 10.8, "RPBE": 10.4, "ωB97M-V": 8.8}, "spread_in_decades": 2.0}, {"celsius": 600, "log10_per_second": {"r²SCAN+rVV10": 11.3, "HSE06-D3(BJ)": 11.0, "rev-vdW-DF2": 11.5, "RPBE": 11.3, "ωB97M-V": 10.3}, "spread_in_decades": 1.2}]}]}, "states": {"about": "All of these are r²SCAN+rVV10's, unless a key names another method. An atom's number is its place in the cell, and a bonded neighbour is any atom within about 1.3 times the sum of the covalent radii, which at a saddle can be a mere contact. Energies count from the surface before the step, with any arriving gas far away. An imaginary wavenumber is from DFT's curvature along a direction that the optimiser's model gave, so its size is a lower limit. Stiff vibrations are the harmonic ones above 1300 cm⁻¹, of the atoms around the reacting bonds alone. A slab's gap and edges are those of the whole thin slab at its k-points, surface states and underside included, so they aren't the material's own. Where a molecule has no bound empty level, its LUMO is a state of its box. The dipole is the whole cell's, and is positive where its positive end is on top.", "in_order": [{"state": "the surface before the step", "is": "a minimum", "energy_eV": 0.0, "lengths_Å": {"N91–H102": 3.23, "N96–H102": 1.02, "N91–Al74": 1.88, "N91–Al76": 1.9}, "stiff_vibrations_per_cm": [1611, 3244, 3407, 3423], "bonded_neighbours_Å": {"Al74": "N96 1.86, N67 1.87, N91 1.88, N80 1.89", "Al76": "N93 1.80, N82 1.90, N91 1.90, N69 1.92", "N91": "H98 1.02, H100 1.03, Al74 1.88, Al76 1.90", "N96": "H102 1.02, Al74 1.86, Al77 1.89, Al90 1.93", "H102": "N96 1.02"}, "bader_charges_e": {"Al74": 2.51, "Al76": 2.5, "N91": -1.71, "N96": -2.06, "H102": 0.38}, "gap_eV": {"r²SCAN+rVV10": 3.15, "HSE06-D3(BJ)": 3.88}, "band_edges_from_the_vacuum_eV": {"r²SCAN+rVV10": {"highest_filled": -7.09, "lowest_empty": -3.94}, "HSE06-D3(BJ)": {"highest_filled": -7.66, "lowest_empty": -3.78}}, "dipole_e_Å": -0.7}, {"state": "the path's start", "is": "a minimum", "energy_eV": 0.0, "lengths_Å": {"N91–H102": 3.23, "N96–H102": 1.02, "N91–Al74": 1.88, "N91–Al76": 1.9}}, {"state": "the saddle", "is": "a saddle", "energy_eV": 3.17, "lengths_Å": {"N91–H102": 1.28, "N96–H102": 1.57, "N91–Al74": 2.0, "N91–Al76": 2.3}, "angles_deg": {"N96–H102–N91": 145, "Al74–N91–H102": 61, "Al76–N91–H102": 159}, "imaginary_wavenumber_per_cm": 1304, "stiff_vibrations_per_cm": [1425, 1601, 1774, 3143, 3256], "bonded_neighbours_Å": {"Al74": "H102 1.77, N96 1.81, N67 1.83, N80 1.86, N91 2.00", "Al76": "N93 1.79, N82 1.87, N69 1.90, N91 2.30", "N91": "H98 1.03, H100 1.04, H102 1.28, Al74 2.00, Al76 2.30", "N96": "Al74 1.81, Al90 1.86, Al77 1.89", "H102": "N91 1.28, Al74 1.77"}, "bader_charges_e": {"Al74": 2.5, "Al76": 2.48, "N91": -1.57, "N96": -2.3, "H102": 0.42}, "gap_eV": {"r²SCAN+rVV10": 2.95, "HSE06-D3(BJ)": 3.67}, "dipole_e_Å": -0.61, "other_bonds_since_the_reactants": "Al88–Cl101 formed"}, {"state": "the path's end", "is": "a minimum", "energy_eV": 2.84, "lengths_Å": {"N91–H102": 1.03, "N96–H102": 2.5, "N91–Al74": 2.05, "N91–Al76": 2.63}, "stiff_vibrations_per_cm": [1419, 1604, 1636, 3056, 3332, 3358], "bonded_neighbours_Å": {"Al74": "N96 1.78, N67 1.88, N80 1.89, N91 2.05", "Al76": "N93 1.77, N82 1.83, N69 1.84", "N91": "H98 1.03, H102 1.03, H100 1.04, Al74 2.05", "N96": "Al74 1.78, Al90 1.81, Al77 1.83", "H102": "N91 1.03"}, "bader_charges_e": {"Al74": 2.5, "Al76": 2.46, "N91": -1.41, "N96": -2.42, "H102": 0.45}, "gap_eV": {"r²SCAN+rVV10": 2.89, "HSE06-D3(BJ)": 3.61}, "dipole_e_Å": -0.6, "other_bonds_since_the_reactants": "Al88–Cl101 formed"}, {"state": "the surface after the step", "is": "a minimum", "bonded_neighbours_Å": {"Al74": "N96 1.74, N67 1.84, N80 1.85", "Al76": "N93 1.76, N82 1.83, N69 1.86", "N96": "Al74 1.74, Al90 1.82, Al77 1.83"}, "bader_charges_e": {"Al74": 2.43, "Al76": 2.43, "N96": -2.42}, "gap_eV": {"r²SCAN+rVV10": 2.51, "HSE06-D3(BJ)": 3.3}, "band_edges_from_the_vacuum_eV": {"r²SCAN+rVV10": {"highest_filled": -6.98, "lowest_empty": -4.47}, "HSE06-D3(BJ)": {"highest_filled": -7.54, "lowest_empty": -4.24}}, "dipole_e_Å": -0.8, "other_bonds_since_the_reactants": "Al88–Cl101 formed"}, {"state": "the leaving gas", "is": "a molecule of NH₃", "lengths_Å": {"N91–H102": 1.01}, "stiff_vibrations_per_cm": [1669, 1669, 3474, 3591, 3592], "bonded_neighbours_Å": {"N91": "H98 1.01, H102 1.01, H100 1.01", "H102": "N91 1.01"}, "bader_charges_e": {"N91": -1.05, "H102": 0.35}, "homo_lumo_gap_eV": {"r²SCAN+rVV10": 6.23, "HSE06-D3(BJ)": 6.76}}]}, "structures": {"about": "Positions in Å of the reacting groups and the atoms that hold them, with the vacuum along +z. The minima and saddles are r²SCAN+rVV10's. The slab is periodic in its plane, so two bonded atoms may be printed a cell apart.", "the path's start": "N67 -4.41 8.27 12.26; N69 -1.70 9.73 12.25; Al74 -4.72 8.83 14.02; Al76 -1.93 10.32 14.06; Al77 -7.44 7.28 14.05; N80 -5.57 10.51 14.02; N82 -2.90 11.96 14.04; Al90 -4.87 5.81 14.95; N91 -3.16 9.22 15.01; N93 -0.32 10.43 14.84; N96 -5.75 7.53 14.86; H98 -2.72 8.46 15.52; H100 -3.46 9.80 15.81; H102 -5.90 7.73 15.85", "the saddle": "N67 -4.39 8.27 12.19; N69 -1.72 9.72 12.28; Al74 -4.82 8.83 13.87; Al76 -1.94 10.33 14.06; Al77 -7.37 7.30 14.12; N80 -5.57 10.53 14.00; N82 -2.87 11.96 14.12; Al90 -4.96 5.84 14.90; N91 -3.41 9.05 15.27; N93 -0.33 10.39 14.86; N96 -5.65 7.57 14.87; H98 -2.71 8.47 15.75; H100 -3.62 9.79 15.97; H102 -4.41 8.29 15.51", "the path's end": "N67 -4.38 8.28 12.26; N69 -1.70 9.73 12.23; Al74 -4.78 8.77 14.03; Al76 -1.80 10.50 13.91; Al77 -7.40 7.28 14.08; N80 -5.53 10.50 14.04; N82 -2.87 11.97 14.10; Al90 -5.01 5.86 14.89; N91 -3.33 9.04 15.46; N93 -0.31 10.38 14.86; N96 -5.75 7.52 14.84; H98 -2.32 8.97 15.59; H100 -3.61 9.84 16.07; H102 -3.66 8.23 16.00"}, "run_times": ["search for the lowest product with the learned potential PET-MAD and D3(BJ), 4 runs (98 to 102 atoms): 172 to 415 s each on 16 vCPUs (AMD EPYC, Intel Xeon).", "r²SCAN+rVV10 relaxation, with the learned potential PET-MAD choosing the steps, 15 runs (96 to 102 atoms): 19 to 106 s each on 16 vCPUs (AMD EPYC, Intel Xeon).", "r²SCAN+rVV10 single point, with a search for lower electronic states, 19 runs (96 to 102 atoms): 29 to 188 s each on 16 vCPUs (AMD EPYC, Intel Xeon).", "r²SCAN+rVV10 relaxation of a molecule in the DFT code, with the learned potential PET-MAD choosing the steps, 3 runs (2 to 4 atoms): 11 to 21 s each on 8 vCPUs (AMD EPYC).", "r²SCAN+rVV10 single point of a molecule in the DFT code, with a search for lower electronic states, 3 runs (2 to 4 atoms): 14 to 21 s each on 8 vCPUs (AMD EPYC).", "relaxations with the learned potential PET-MAD and D3(BJ), 3 runs (98 to 102 atoms): 268 to 631 s each on 8 vCPUs (AMD EPYC).", "search for the step's paths with the learned potential PET-MAD and D3(BJ) (102 atoms): 400 s on 16 vCPUs (AMD EPYC).", "starts for a second search with the learned potential PET-MAD and D3(BJ) (102 atoms): 164 s on 8 vCPUs (Intel Xeon).", "searches for saddles and their ends with a learned potential, and not DFT (102 atoms): 26 s on one shared H100.", "single points on a second search's paths with the learned potential PET-MAD and D3(BJ) (102 atoms): 72 s on 4 vCPUs (AMD EPYC).", "r²SCAN+rVV10 search for saddles and their ends in the DFT code, with the learned potential PET-MAD choosing the steps (102 atoms): 386 s on 16 vCPUs (AMD EPYC).", "first guesses at the step's saddles with the learned potential PET-MAD and D3(BJ) (102 atoms): 251 s on 16 vCPUs (AMD EPYC).", "relaxations with a learned potential, and not DFT (98 atoms): 10 s on one shared H100.", "checks of the proposed structures with the learned potential PET-MAD and D3(BJ) (102 atoms): 37 s on 8 vCPUs (AMD EPYC).", "rev-vdW-DF2 single point, with a search for lower electronic states, 2 runs (98 to 102 atoms): 20 to 22 s each on 16 vCPUs (AMD EPYC).", "RPBE single point, with a search for lower electronic states, 2 runs (98 to 102 atoms): 13 to 16 s each on 16 vCPUs (AMD EPYC).", "HSE06-D3(BJ) single point, with a search for lower electronic states (98 atoms): 138 s on 16 vCPUs (Intel Xeon 6975P-C).", "ωB97M-V single point, with a search for lower electronic states (98 atoms): 231 s on 16 vCPUs (AMD EPYC).", "rev-vdW-DF2 single point of a molecule in the DFT code, with a search for lower electronic states (4 atoms): 12 s on 8 vCPUs (AMD EPYC).", "RPBE single point of a molecule in the DFT code, with a search for lower electronic states (4 atoms): 9 s on 8 vCPUs (AMD EPYC).", "HSE06-D3(BJ) single point of a molecule in the DFT code, with a search for lower electronic states (4 atoms): 14 s on 8 vCPUs (AMD EPYC).", "ωB97M-V single point of a molecule in the DFT code, with a search for lower electronic states (4 atoms): 59 s on 8 vCPUs (Intel Xeon).", "HSE06-D3(BJ) single point, with a search for lower electronic states (102 atoms): 11 s on one H200.", "ωB97M-V single point, with a search for lower electronic states (102 atoms): 18 s on one H100.", "rev-vdW-DF2 single points on 3 structures in the DFT code, with a search for lower electronic states (102 atoms): 69 s on 16 vCPUs (AMD EPYC).", "RPBE single points on 3 structures in the DFT code, with a search for lower electronic states (102 atoms): 36 s on 16 vCPUs (AMD EPYC).", "HSE06-D3(BJ) single points on 3 structures in the DFT code, with a search for lower electronic states (102 atoms): 29 s on one H200.", "ωB97M-V single points on 3 structures in the DFT code, with a search for lower electronic states (102 atoms): 54 s on one H200.", "r²SCAN+rVV10 force constants by finite differences in the DFT code, 4 runs (98 to 102 atoms): 214 to 365 s each on 16 vCPUs (AMD EPYC).", "r²SCAN+rVV10 force constants by finite differences in the DFT code (4 atoms): 50 s on 8 vCPUs (AMD EPYC)."]}